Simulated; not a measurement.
{"formula": "HfPdAgIn", "space_group": "F-43m", "property": "band gap", "method": {"name": "HSE06, without phonons or spin–orbit coupling", "program": "dft", "known_error": "In our tests HSE06 closed several narrow gaps, of up to 0.3 eV, and an optical one of 0.75 eV. A zero can also be false where the real crystal has a lower symmetry."}, "structure": {"cell": {"a": 6.625}, "sites": [["Hf", "4a", 0, 0, 0], ["Pd", "4c", 0.25, 0.25, 0.25], ["Ag", "4d", 0.75, 0.75, 0.75], ["In", "4b", 0.5, 0.5, 0.5]], "relaxed_in": "r²SCAN", "starting_structure": "a calculated one from the Alexandria database"}, "values": {"band_gap_eV": 0.0, "band_gap_with_spin_orbit_eV": null}, "ground_state": {"method": "r²SCAN", "program": "dft", "energy_above_hull_meV_per_atom": 49, "band_gap_eV": 0.0, "band_gap_with_spin_orbit_eV": 0.0, "magnetic_order": "none"}, "notes_on_the_results": {"notes": ["HSE06 with spin–orbit coupling wasn't run, since so plain a metal would have no gap with it either."]}, "run_times": {"this_property": ["HSE06 single point with band energies (4 atoms, 6×6×6 k-mesh, bands at 3 k-points): 16 s on 16 vCPUs (AMD EPYC)."]}}